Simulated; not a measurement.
{"film": "amorphous Ta₃N₅", "guest": "Re", "charge": "+6", "method": "Plane-wave PAW DFT in our DFT code, at Γ, in fixed periodic cells with one added atom of the guest. Many starts were proposed by a learned potential, and r²SCAN found every structure here, with a cutoff of 330 eV, coarse grids and a held total spin. Energies are single points at those structures, with a free spin and the program's search for lower electronic states, in r²SCAN, r²SCAN+rVV10 and PBEsol at 570 eV, and in HSE06 and DD-PBE0 at 510 eV. (The cutoffs are smooth, and the program's warnings quote their upper ends, 10% higher.) Another method may prefer another site, spin or path than r²SCAN's. DD-PBE0 is PBE0 with 1/ε∞ of exact exchange, here 0.11. A full shell with a wide gap was tested for a magnetic state only in r²SCAN. There is no spin–orbit coupling, and no thermal or zero-point term. A cell's highest filled and lowest empty Kohn–Sham levels are given where they lie at the guest, shifted for its images, which can put them outside the gap.", "cells": "The film is modelled by 5 periodic cells, with no surface, which were chosen from 8 for a low energy and a wide gap. They were quenched from the melt, with springs to keep hot anions from pairing: 3 by the learned potential NEP89, under 1 GPa, at a median of about 40 K/ps and 2 by the learned potential PET-MAD-S 1.6 at a median of about 300 K/ps. The learned potential PET-MAD-S 1.6 then annealed each briefly and kept whichever of 230 or more local disturbances lowered it, and r²SCAN+rVV10 relaxed it to zero stress. This record uses 2 of them.", "check_against_measurements": "This film and charge haven't been checked. In the method's main check, which it missed, singly charged ions' barriers in SiO₂ and As₂Se₃ were about a quarter too low. Six looser comparisons were from 56% too low to 31% too high, and four disputed or doubtful measurements were missed by factors of 2 to 9.", "known_errors": "Cells' barriers scatter by a median 21% of their mean. A missed chain leaves a barrier too high, and a missed site too low. Searched twice as hard from another seed, 11 barriers under 2.8 eV moved by a mean of 7% (37% at worst). Higher ones are usually too high: 11 moved by a mean of 12% (39% at worst), mostly downwards. The RPA, at r²SCAN's structures, differed from 113 full shells' barriers by a mean of 4%, and VASP's r²SCAN from 14 barriers by 1%. In cells four times as large, 9 barriers at charge +1 moved by a mean of 1.4%, and 3 other saddles weren't found again. Real films have rarer and deeper traps, and other defects, than a few small cells do.", "film_alone": {"atoms_in_a_cell": {"N": 70, "Ta": 42}, "density_g_per_cm3": 10.28, "r²SCAN_permittivity_at_Γ_as_a_median_of_three_cells": {"static": 42.15, "optical": 8.98}, "gap_at_Γ_eV": {"r²SCAN": 1.71, "r²SCAN+rVV10": 1.7, "PBEsol": 1.41, "HSE06": 2.33, "DD-PBE0": 2.14}}, "definitions": "A cell's barrier is the highest top on the lowest chain of hops found that takes the guest from its lowest site to a site at least 10 Å away, and counts from the lowest site. The search, in r²SCAN, pulled the guest from the low sites in many directions, ran elastic bands between some of them, converged the saddles that mattered, and relaxed to both sides of each. The other methods were run only at the first site and r²SCAN's one or two highest tops, so they can miss their own highest. It's that atom's own barrier, with no field and no other defect. The charge is the whole cell's, and the barrier has no correction for its images. The film's strain energy is that of its atoms as they stand, with the guest taken away, over the untouched film. Its lasting change compares the last site with the first, each emptied and relaxed. Two of the film's atoms count as bonded up to 0.33 Å over their covalent radii's sum, unless both are Si, Ge, B or P and they share two or more N, O or C neighbours. A bond is listed as broken or made only if their distance also changes by over 0.5 Å, and a metal's contacts with metals, Si or Ge aren't listed.", "this_charge's_mean_energy_over_the_stablest_at_mid-gap_eV": {"r²SCAN": 0.0, "HSE06": 0.0}, "mean_barrier_eV": {"r²SCAN": 6.18, "r²SCAN+rVV10": 6.2, "PBEsol": 5.55, "HSE06": 6.36, "DD-PBE0": 6.02}, "methods_spread_percent_of_r²SCAN's": 13, "methods_agree_on_the_cells'_order": true, "rates": {"about": "log₁₀ of the rate a second of such a move, from each method's mean barrier, with an assumed prefactor of 10¹³ a second, no field, and the film and the charge unchanged. An error of 0.2 eV is 1.5 powers of ten at 400 °C.", "100 °C": {"r²SCAN": -70.5, "r²SCAN+rVV10": -70.7, "PBEsol": -62.0, "HSE06": -72.9, "DD-PBE0": -68.3, "r²SCAN's_slowest_and_fastest_cells": [-75.9, -65.0]}, "400 °C": {"r²SCAN": -33.3, "r²SCAN+rVV10": -33.4, "PBEsol": -28.6, "HSE06": -34.6, "DD-PBE0": -32.1, "r²SCAN's_slowest_and_fastest_cells": [-36.3, -30.2]}}, "by_cell": {"cell 1": {"search": "6 paths that a learned potential proposed, 244 pulls and 23 bands met 240 sites and 36 converged saddles, in 21,584 force calls, of which the last 2,765 gained little or nothing.", "barrier_eV": {"r²SCAN": 5.77, "r²SCAN+rVV10": 5.76, "PBEsol": 5.16, "HSE06": 6.14, "DD-PBE0": 5.62}, "r²SCAN": {"lowest_site": {"film's_bonds_changed": {"broken": {"Ta–N": 15}, "made": {"Ta–N": 15}}, "neighbours_Å": "N 1.78, N 1.89, N 2.04, N 2.13, N 2.14, N 2.20", "guest's_Bader_charge_e": 2.19, "cell's_moment_μB": 1.0, "guest's_Hirshfeld_moment_μB": 0.45, "highest_filled_level": {"over_the_film's_valence_edge_eV": 0.45, "share_on_the_guest": 0.31}, "film's_strain_energy_eV": 8.74, "atoms_within_3.6_Å_of_the_guest_xyz": "N 0.91 0.67 1.37; N -1.73 -0.34 0.67; N 0.48 -1.95 0.32; N -0.76 -0.74 -1.84; N -0.37 2.01 -0.64; N 1.74 0.03 -1.34; Ta 0.80 -2.23 -1.57; Ta -1.17 -2.26 1.39; Ta -0.19 2.52 1.48; Ta 2.89 0.40 0.33; Ta -2.72 -0.68 -1.18; Ta 1.38 2.17 -1.81; N 2.31 2.35 0.04; N -1.36 1.76 2.74; N -3.08 1.26 -1.33"}, "highest_top": {"distance_from_the_lowest_site_Å": 6.6, "film's_bonds_changed_since_then": {"broken": {"Ta–N": 16}, "made": {"Ta–N": 17}}, "neighbours_Å": "N 1.86, N 1.87, N 1.91, N 2.05, N 2.15", "guest's_Bader_charge_e": 2.19, "cell's_moment_μB": 1.0, "guest's_Hirshfeld_moment_μB": 0.58, "highest_filled_level": {"over_the_film's_valence_edge_eV": -0.09, "share_on_the_guest": 0.33}, "lowest_empty_level": {"over_the_film's_valence_edge_eV": 0.69, "share_on_the_guest": 0.29}, "film's_strain_energy_eV": 10.99, "atoms_within_3.6_Å_of_the_guest_xyz": "N 1.51 0.39 -1.02; N -0.57 -1.14 1.37; N -1.46 1.12 -0.51; N -0.67 -1.14 -1.57; N 0.24 1.50 1.52; Ta -0.55 0.69 -2.63; Ta -2.03 0.92 1.78; Ta 2.71 -1.32 -0.61; N 2.49 -1.42 1.25; N 1.39 -2.79 -0.86; Ta 0.64 -3.02 1.15; N 0.85 3.39 -0.64; Ta -0.15 3.44 1.02"}, "hops": [{"top_eV": 4.88, "top_is": "the highest point of a pull or a band, as no saddle converged", "neighbours_at_the_top_Å": "N 1.89, N 1.90, N 2.02, N 2.06, N 2.14, N 2.17, N 2.79", "next_site_eV": 2.49, "neighbours_there_Å": "N 1.69, N 1.92, N 1.96, N 2.13, N 2.14", "guest_moves_Å": 0.5, "film's_largest_move_Å": 1.2, "lesser_sites_passed": 3}, {"top_eV": 4.16, "neighbours_at_the_top_Å": "N 1.74, N 1.97, N 2.00, N 2.19, N 2.24, N 2.49", "next_site_eV": 0.92, "neighbours_there_Å": "N 1.70, N 1.99, N 2.08, N 2.11, N 2.16", "guest_moves_Å": 2.7, "film's_largest_move_Å": 3.2}, {"top_eV": 2.05, "neighbours_at_the_top_Å": "N 1.70, N 2.06, N 2.20, N 2.28, N 2.35, N 2.53, N 2.65", "next_site_eV": 0.8, "neighbours_there_Å": "N 1.70, N 2.00, N 2.07, N 2.14, N 2.15", "guest_moves_Å": 0.0, "film's_largest_move_Å": 0.4, "lesser_sites_passed": 1}, {"top_eV": 5.77, "neighbours_at_the_top_Å": "N 1.86, N 1.87, N 1.91, N 2.05, N 2.15", "next_site_eV": 2.83, "neighbours_there_Å": "N 1.84, N 1.98, N 2.02, N 2.04, N 2.09, N 2.16", "guest_moves_Å": 5.7, "film's_largest_move_Å": 1.6, "lesser_sites_passed": 6}, {"top_eV": 3.58, "neighbours_at_the_top_Å": "N 1.80, N 1.81, N 1.91, N 1.94, N 2.52", "next_site_eV": 1.55, "neighbours_there_Å": "N 1.78, N 1.98, N 2.05, N 2.08, N 2.12, N 2.23", "guest_moves_Å": 1.7, "film's_largest_move_Å": 1.0, "lesser_sites_passed": 1}, {"top_eV": 4.3, "top_is": "the highest point of a pull or a band, as no saddle converged", "neighbours_at_the_top_Å": "N 1.74, N 1.90, N 1.98, N 2.04", "next_site_eV": 4.1, "neighbours_there_Å": "N 1.80, N 1.86, N 1.90, N 1.95, N 2.38", "guest_moves_Å": 1.9, "film's_largest_move_Å": 0.9, "lesser_sites_passed": 2}], "film's_bonds_changed_at_the_end": {"broken": {"Ta–N": 18}, "made": {"Ta–N": 19}}, "lasting_change_in_the_film_eV": -0.92}}, "cell 2": {"search": "275 pulls and 19 bands met 211 sites and 17 converged saddles, in 18,204 force calls, of which the last 1,932 gained little or nothing.", "barrier_eV": {"r²SCAN": 6.59, "r²SCAN+rVV10": 6.63, "PBEsol": 5.93, "HSE06": 6.59, "DD-PBE0": 6.43}, "r²SCAN": {"lowest_site": {"film's_bonds_changed": {"broken": {"Ta–N": 27}, "made": {"Ta–N": 25}}, "neighbours_Å": "N 1.72, N 1.79, N 2.00, N 2.04, N 2.41, N 2.44", "guest's_Bader_charge_e": 2.34, "cell's_moment_μB": 1.0, "film's_strain_energy_eV": 9.55, "atoms_within_3.6_Å_of_the_guest_xyz": "N -0.68 1.30 -0.90; N -0.13 -1.31 -1.22; N -1.45 -0.42 1.31; N 1.98 0.28 -0.35; N 1.03 -1.54 1.55; N 0.75 1.37 1.88; Ta -1.07 0.02 -2.72; Ta -0.73 0.53 2.85; Ta 2.81 -1.12 0.76; Ta 0.42 -3.17 0.47; N -2.72 -0.59 -1.91; N 2.20 -2.60 -0.53; N 2.17 2.62 -0.66; Ta 2.63 1.98 1.11; Ta 2.31 1.37 -2.27"}, "highest_top": {"distance_from_the_lowest_site_Å": 9.3, "film's_bonds_changed_since_then": {"broken": {"Ta–N": 32}, "made": {"Ta–N": 35}}, "neighbours_Å": "N 1.81, N 1.86, N 2.03, N 2.04, N 2.18, N 2.70", "guest's_Bader_charge_e": 2.03, "cell's_moment_μB": 1.0, "guest's_Hirshfeld_moment_μB": 0.43, "highest_filled_level": {"over_the_film's_valence_edge_eV": -0.2, "share_on_the_guest": 0.26}, "lowest_empty_level": {"over_the_film's_valence_edge_eV": 0.37, "share_on_the_guest": 0.28}, "film's_strain_energy_eV": 11.16, "atoms_within_3.6_Å_of_the_guest_xyz": "N 1.08 0.86 -1.18; N -0.10 0.31 1.83; N -0.08 -2.01 0.33; N -1.95 -0.51 -0.27; N -0.87 2.00 -0.14; N 2.54 -0.90 -0.13; Ta -1.07 -2.16 -1.48; Ta -1.62 -1.58 1.75; Ta 0.47 2.37 1.56; Ta -2.04 1.22 -1.75; N 0.36 -1.56 -2.66; Ta 2.02 -2.35 1.00; Ta 3.01 1.12 -0.64; Ta 0.66 2.94 -1.44; N 1.88 2.76 0.32; N -0.59 1.48 -3.04"}, "hops": [{"top_eV": 3.11, "top_is": "the highest point of a pull or a band, as no saddle converged", "neighbours_at_the_top_Å": "N 1.70, N 1.91, N 1.98, N 2.21, N 2.69, N 2.69", "next_site_eV": 0.78, "neighbours_there_Å": "N 1.69, N 1.95, N 1.97, N 2.04, N 2.18", "guest_moves_Å": 1.9, "film's_largest_move_Å": 0.9, "lesser_sites_passed": 1}, {"top_eV": 4.21, "neighbours_at_the_top_Å": "N 1.68, N 1.87, N 2.01, N 2.43, N 2.68, Ta 3.27", "next_site_eV": 1.02, "neighbours_there_Å": "N 1.83, N 1.86, N 1.88, N 1.90, N 2.56", "guest_moves_Å": 1.6, "film's_largest_move_Å": 1.6, "lesser_sites_passed": 1}, {"top_eV": 4.41, "neighbours_at_the_top_Å": "N 1.85, N 1.85, N 1.87, N 2.19, N 2.49, N 2.75", "next_site_eV": 2.14, "neighbours_there_Å": "N 1.80, N 1.95, N 1.97, N 2.11, N 2.20, N 2.23", "guest_moves_Å": 2.6, "film's_largest_move_Å": 3.0, "lesser_sites_passed": 5}, {"top_eV": 5.0, "neighbours_at_the_top_Å": "N 1.81, N 1.89, N 1.91, N 1.93, N 2.54, N 2.60", "next_site_eV": 3.32, "neighbours_there_Å": "N 1.78, N 1.85, N 2.01, N 2.03, N 2.18", "guest_moves_Å": 2.1, "film's_largest_move_Å": 1.1}, {"top_eV": 6.57, "neighbours_at_the_top_Å": "N 1.80, N 1.87, N 1.92, N 1.98, N 2.32", "next_site_eV": 4.42, "neighbours_there_Å": "N 1.78, N 1.79, N 1.93, N 2.04, N 2.58", "guest_moves_Å": 2.1, "film's_largest_move_Å": 2.0, "lesser_sites_passed": 1}, {"top_eV": 6.59, "neighbours_at_the_top_Å": "N 1.81, N 1.86, N 2.03, N 2.04, N 2.18, N 2.70", "next_site_eV": 5.62, "neighbours_there_Å": "N 1.76, N 1.85, N 1.96, N 2.01, N 2.08", "guest_moves_Å": 2.0, "film's_largest_move_Å": 1.2, "lesser_sites_passed": 4}], "film's_bonds_changed_at_the_end": {"broken": {"Ta–N": 39}, "made": {"Ta–N": 37}}, "lasting_change_in_the_film_eV": 2.5}}}, "doubts": ["Some of these results are doubtful; see the notes after them."], "notes_on_the_results": {"doubts": ["At the lowest site in cell 2, in r²SCAN, r²SCAN+rVV10, PBEsol and HSE06, an electron lies in the film, away from the guest.", "At the lowest site in cell 2, in DD-PBE0, much of the spin lies in the film, away from the guest.", "In cell 2 the guest leaves the film damaged, so a lower way probably exists, which may be a collective one.", "The search in cell 2 was still finding lower chains or sites near its end."]}, "run_times": ["further relaxations at one charge, in r²SCAN at the searches' cutoff, in our DFT code, 2 runs (113 atoms): 167 to 229 s each on one H100.", "a stretch of the search for hops, in r²SCAN at the searches' cutoff, in our DFT code, 5 runs (113 atoms): 874 to 3,311 s each on one H100.", "searches for saddles and their ends with a learned potential, and not DFT, 4 runs (113 atoms): 522 to 885 s each on one shared H100.", "saddles from proposed paths, in r²SCAN at the searches' cutoff, in our DFT code (113 atoms): 481 s on one H100.", "bands that could complete a lower chain, in r²SCAN at the searches' cutoff, in our DFT code, 2 runs (113 atoms): 125 to 137 s each on one H100.", "single points in r²SCAN, with the search for lower states, in our DFT code, 8 runs (112 to 113 atoms): 209 to 1,758 s each on 8 vCPUs (AMD EPYC 9755).", "single points in r²SCAN, then r²SCAN+rVV10, then PBEsol, with the search for lower states, in our DFT code, 5 runs (113 atoms): 472 to 1,003 s each on 8 vCPUs (AMD EPYC 9755).", "single points in HSE06, then DD-PBE0, with the search for lower states, in our DFT code, 5 runs (113 atoms): 37 to 54 s each on one H100.", "relaxations of the film with the guest taken out, in r²SCAN at the searches' cutoff, in our DFT code, 2 runs (112 atoms): 553 to 685 s each on 4 vCPUs (AMD EPYC 9755)."]}